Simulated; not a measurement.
{"formula": "Cu2ZnSi0.125Ge0.875S4", "space_group": "Pmn2_1", "property": "random alloy", "of": {"alloy": "Cu2ZnSi1-xGexS4", "x": 0.875}, "method": {"name": "r²SCAN on a special quasirandom cell of 128 atoms, at 0 K and without the entropy of mixing; the gap is HSE06's without spin–orbit coupling, self-consistent on one k-point, plus what a dense mesh adds in the end members, and with degenerate band edges averaged", "program": "The DFT code, and icet 4.0 for the arrangement", "known_error": "In our tests on 80 compounds of Cu or Ag, HSE06 missed the measured gap by 0.35 eV on average, and was usually too narrow."}, "notes": ["A point with no name holds a band edge of an end member, and in the alloy may lie on a valley's slope.", "In our tests two codes' mixing energies differed by up to 1.3 meV per atom, which here would be 0.10 eV in the interaction parameter.", "The cell holds only 2 Si atoms, so it is a rough stand-in for a random alloy, above all for the bowing.", "The distances are means over each shared site's 4 nearest atoms.", "Coordinates of k are in the reciprocal axes of the conventional cell."], "structure": {"cell": {"a": 7.403, "b": 6.472, "c": 6.164}, "sites": [["Cu", "4b", 0.2492, 0.1701, 0], ["Zn", "2a", 0, 0.3443, 0.4919], [{"Si": 0.125, "Ge": 0.875}, "2a", 0, 0.6674, 0.9919], ["S", "2a", 0, 0.3426, 0.8723], ["S", "2a", 0, 0.6784, 0.3549], ["S", "4b", 0.2431, 0.8373, 0.8688]], "relaxed_in": "r²SCAN", "starting_structure": "one between the relaxed Cu2ZnSiS4 and Cu2ZnGeS4, both begun in the structure of Cu2ZnSiS4, which is a measured one from the Crystallography Open Database"}, "values": {"band_gap_eV": 1.85, "band_gap_with_spin_orbit_eV": 1.85, "gap_type": "direct", "valence_top_at": "Γ", "conduction_bottom_at": "Γ", "gaps_to_the_conduction_edge_at_other_points_eV": {"near k = (0, 0, 0.4)": 2.13, "near k = (0, 0.5, 0.34)": 2.29}, "bowing_at_this_x_eV": 0.35, "end_members_gaps_in_this_structure_eV": {"Cu2ZnSiS4": 2.67, "Cu2ZnGeS4": 1.78}, "mixing_energy_meV_per_atom": 0.4, "interaction_parameter_eV_per_shared_site": 0.028, "formation_energy_eV_per_atom": -0.574, "density_g_per_cm3": 4.36, "volume_Å3_per_atom": 18.46, "volume_above_vegards_law_percent": 0.0, "mean_nearest_neighbour_distances_Å": {"Si–S": 2.16, "Ge–S": 2.25}}, "ground_state": {"method": "r²SCAN", "program": "dft", "energy_above_hull_meV_per_atom": 6}, "notes_on_the_results": {"notes": ["Among measured and predicted phases the hull is of Cu2ZnGeS4 (I-4) and Cu2ZnSiS4 (Pc), and lies 6 meV per atom below the end members in this structure, from which the mixing energy is taken.", "The structure is the supercell's average, in Cu2ZnSiS4's symmetry, and the atoms lie up to 0.09 Å from its sites. A learned potential took the relaxation's first steps, and DFT finished it.", "The formation energy is relative to fcc Cu, hcp Zn, diamond Ge, diamond Si and orthorhombic S₈."]}, "run_times": {"this_property": ["r²SCAN single point, 2 runs (16 atoms): 17 s (150 k-points) and 30 s (36 k-points, spin-polarised) on 4 vCPUs (AMD EPYC).", "r²SCAN relaxation (16 atoms, 36 k-points, 4 steps): 11 s on 4 vCPUs (AMD EPYC).", "r²SCAN single point with band energies (16 atoms, 36 k-points, bands at 72 k-points): 8 s on 16 vCPUs (AMD EPYC).", "r²SCAN single point with band energies (16 atoms, 36 k-points, bands at 4 k-points): 16 s on 4 vCPUs (AMD EPYC).", "The learned potential PET-MAD, first guess at the structure, which DFT may not use (16 atoms): 13 s on 4 vCPUs (AMD EPYC).", "r²SCAN single point, 5 runs (16 atoms): from 23 s (64 k-points) to 36 s (192 k-points) on 4 vCPUs (AMD EPYC), summing to 2.3 min.", "r²SCAN relaxation, 2 runs: 15 s (16 atoms, 72 k-points, 5 steps) and 2.5 min (128 atoms, 2×2×2 k-mesh, 4 steps) on 16 vCPUs (AMD EPYC).", "r²SCAN single point with band energies, 2 runs: 25 s (16 atoms, 96 k-points, bands at 95 k-points) and 46 s (128 atoms, 1 k-point, bands at 3 k-points) on 16 vCPUs (AMD EPYC).", "r²SCAN single point with band energies, 3 runs (16 atoms): from 9 s (8 k-points, bands at 3 k-points) to 22 s (96 k-points, bands at 4 k-points) on 4 vCPUs (AMD EPYC), summing to 41 s.", "The learned potential PET-MAD, relaxations of the shaken end members, with the choice of their supercell (128 atoms): 53 s on 4 vCPUs (AMD EPYC).", "HSE06 single point with band energies, 4 runs (16 atoms, bands at 3 k-points): from 32 s (8 k-points) to 40 s (36 k-points) on 16 vCPUs, summing to 2.5 min.", "icet and the learned potential PET-MAD, search for a special quasirandom structure, and its relaxation to start DFT from (128 atoms): 43 s on 4 vCPUs (AMD EPYC).", "r²SCAN+SOC single point with band energies, 2 runs (16 atoms, 8 k-points, bands at 3 k-points): 31 to 34 s each on 4 vCPUs (AMD EPYC).", "HSE06 single point with unfolded bands (128 atoms, 1 k-point, bands at 3 k-points): 46 min on 32 vCPUs (AMD EPYC).", "Together these used 27 vCPU-hours.", "Its runs, timed or not, include those on its pure end members."]}}